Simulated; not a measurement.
{"formula": "In2Sn2Bi3", "space_group": "Cmmm", "property": "Mössbauer parameters", "of": {"nucleus": "119Sn"}, "method": {"name": "r²SCAN+rVV10", "program": "dft", "known_error": "In our tests its isomer shifts missed 27 measured ones by 0.12 mm/s on average, and its splittings were typically a quarter off, and too large for tin(II)."}, "notes": ["The parameters are for atoms at rest. Velocities are for the γ ray of 23.87 keV. The splitting has the sign of eQVzz, for the excited level's tabulated quadrupole moment Q of −132 mb (Stone, IAEA, INDC(NDS)-0833, 2021).", "The isomer shift is against CaSnO₃ or SnO₂, from the density at the nucleus by a straight line that is fitted to the measured shifts of 27 sites. How well it ranks similar crystals hasn't been tested.", "Spin–orbit coupling is left out, which can move the gradients at and beside In, Sn and Bi. In our tests it moved some heavy elements' by next to nothing, and Bi's in Bi₂Se₃ by over half."], "values": {"sites": {"Sn": {"isomer_shift_mm_per_s": 2.7, "quadrupole_splitting_mm_per_s": 0.26, "Vzz_1e21_V_per_m2": -3.14, "asymmetry": 0.29, "Vzz_axis": "along a"}}}, "structure": {"cell": {"a": 4.352, "b": 29.036, "c": 3.278}, "sites": [["In", "4i", 0, 0.3612, 0], ["Sn", "4j", 0, 0.0779, 0.5], ["Bi", "2c", 0.5, 0, 0.5], ["Bi", "4j", 0, 0.2103, 0.5]], "relaxed_in": "r²SCAN+rVV10", "starting_structure": "a calculated one from the Alexandria database"}, "ground_state": {"method": "r²SCAN+rVV10", "program": "dft", "energy_above_hull_meV_per_atom": 100, "magnetic_order": "none"}, "notes_on_the_results": {"notes": ["By Löwdin's projections, Sn's valence shell holds 1.59 s and 2.37 p electrons, of which the p orbital along the axis of Vzz holds 0.81 electrons, and the two across it 0.78 each on average. These counts move charge from anions to cations, so they compare only between sites with like neighbours, and to about 0.03 electron. In our tests an imbalance of under 0.2 electron followed the gradient poorly. In a few test crystals an s electron was worth about +3.6 mm/s of shift, and a p electron −0.4."]}, "run_times": {"this_property": ["r²SCAN+rVV10 single point with electric field gradients, 2 runs (7 atoms): 9 s (900 k-points) and 20 s (1,904 k-points) on 16 vCPUs (AMD EPYC).", "r²SCAN+rVV10 single point (7 atoms, 432 k-points): 37 s on 4 vCPUs (AMD EPYC).", "Together these used 10 vCPU-minutes."]}}